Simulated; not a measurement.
{"formula": "SrCaSiO4", "space_group": "P2_1/m", "property": "surface energy and band edges", "of": {"face": "(0 1 0)", "termination": "O, with SrCaSiO2 at 1.28 Å beneath it as cut"}, "method": {"name": "r²SCAN on a slab, with HSE06 for the band edges that are marked so", "program": "dft", "known_error": "In our tests on ten faces, ionisation energies were on average 0.4 eV off in HSE06 and 0.8 in r²SCAN, and up to 1.1 and 1.7 too low (MgO), and seven faces' affinities 0.3 and 0.4 eV off on average, and up to 0.9 and 1.2; the surface energy is untested."}, "notes": ["The band edges are the crystal's own, and leave out the face's states in the gap.", "The cut breaks 11.5 Sr–O (2.61 to 2.93 Å) and 5.8 Ca–O (2.32 Å) bonds per nm², besides 5.8 Ca–O (3.04 Å) contacts, for the two new faces together.", "The slab is bare and stoichiometric. A learned potential (PET-OMat) chose its cut and starting positions, from which r²SCAN relaxed it, with its middle held. A reconstruction may have been missed.", "The remaining notes are on the crystal's structure and ground state.", "The gap in r²SCAN is typically 20 to 30% too narrow, by our tests."], "caution": "Some of these results are doubtful; see the notes after them.", "values": {"surface_energy_J_per_m2": 0.75, "ionisation_energy_eV": 7.05, "electron_affinity_eV": 1.7, "ionisation_energy_hse06_eV": 7.81, "electron_affinity_hse06_eV": 1.48, "gap_at_face_eV": 4.61, "filled_surface_states_above_valence_top_eV": 0.75, "tensile_surface_stress_averaged_over_directions_N_per_m": -0.2, "outer_atoms_move_out_from_slab_middle_A": {"O": -0.25}}, "structure": {"cell": {"a": 5.452, "b": 5.612, "c": 6.728, "beta": 108.6}, "sites": [["Sr", "2e", 0.2064, 0.25, 0.4281], ["Ca", "2e", 0.3057, 0.25, 0.9668], ["Si", "2e", 0.746, 0.25, 0.8111], ["O", "2e", 0.9177, 0.25, 0.0575], ["O", "2e", 0.9356, 0.25, 0.6655], ["O", "4f", 0.4523, 0.522, 0.2397]], "relaxed_in": "r²SCAN", "starting_structure": "a calculated one from the Alexandria database", "slab": {"atoms": 42, "thickness_A": 16.8, "surface_cell": {"a": 5.45, "b": 6.73, "gamma": 71.4}}}, "ground_state": {"method": "r²SCAN", "program": "dft", "energy_above_hull_meV_per_atom": 48, "magnetic_order": "none"}, "notes_on_the_results": {"notes": ["The surface stress isn't converged with thickness: a thinner slab gives 0.1 N/m.", "The remaining notes are on the crystal's structure and ground state.", "Another structure of this formula, one from the Materials Project in space group Pna2_1, lies 44 meV per atom below the crystal."]}, "run_times": {"this_property": ["The learned potential PET-OMat, first guess at the structure, which DFT may not use (14 atoms): 11 s on 4 vCPUs (AMD EPYC).", "The learned potential PET-OMat, screening and relaxations of candidate slabs, 3 runs (at most 128 atoms): from 61 s (1 face) to 12 min (14 faces) on 16 vCPUs, summing to 15 min.", "r²SCAN relaxation in a fixed cell, 6 runs (9 k-points, cell with vacuum): from 7 s (28 atoms, 6 steps) to 23 s (70 atoms, 4 steps) on 16 vCPUs (AMD EPYC), summing to 79 s.", "r²SCAN single point, 5 runs (cell with vacuum): from 9 s (28 atoms, 12 k-points) to 24 s (70 atoms, 12 k-points) on 16 vCPUs (AMD EPYC), summing to 69 s.", "r²SCAN single point, 7 runs: from 11 s (14 atoms, 60 k-points) to 50 s (28 atoms, 16 k-points, cell with vacuum) on 4 vCPUs (Intel Xeon), summing to 2.8 min.", "r²SCAN single point with band energies, 3 runs (cell with vacuum): from 26 s (42 atoms, 12 k-points, bands at 29 k-points) to 48 s (70 atoms, 12 k-points, bands at 22 k-points) on 16 vCPUs (AMD EPYC), summing to 1.7 min.", "r²SCAN single point with band energies, 2 runs (14 atoms, bands at 1 k-point): 9 s (24 k-points) and 10 s (36 k-points) on 4 vCPUs (Intel Xeon).", "HSE06 single point, 4 runs: from 8 s (14 atoms, 24 k-points) to 32 s (42 atoms, 6 k-points, cell with vacuum) on 16 vCPUs (AMD EPYC), summing to 91 s.", "Together these used 5.6 vCPU-hours.", "These runs were for 3 cuts of its faces together."]}}